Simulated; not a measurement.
{"formula": "Ba2Pt4Ge3Sb", "space_group": "P-4m2", "property": "orbital make-up of the electronic states", "method": {"name": "r²SCAN, with Löwdin's projections of the states", "program": "our DFT code", "known_error": "In our tests on 61 crystals, our DFT code and VASP agreed within 0.05 eV on a centre and 1 point on a share nine times in ten, but another choice of orbitals often changes a share by 10 to 60% of itself, and typically moves a centre by 0.1 eV, or by 0.3 for an early metal's d and 0.7 for a metal's p."}, "notes": ["Our DFT code projects the states on free atoms' orbitals, made orthogonal by Löwdin's method, and our own script averages over energy, so counts and shares are approximate.", "A shell's centre is the mean energy of the middle 80% of its filled states, over all its element's atoms, and its marks are the means around their 10% and 90% points. Its count includes its share of the bonds, so a formally empty shell has one too.", "Energies are from the Fermi level, and states are counted down to −12 eV, or −17 for Ba 5p, Ge 4s, Ge 4p, Sb 5s and Sb 5p. A shell may have gaps between its marks, so its centre is a mean and needn't be a level. Weight in a distant band can pull a mark far out, and the centre too.", "Densities of states are of both spins, and are converged to about 5%, except beside narrow peaks and in dips. Those at the Fermi level are averaged over about 0.1 eV, so beside a steep edge they take in its tail.", "The rest of the states lies in shells that aren't named, such as most elements' outer s, or in no orbital, as between the atoms. Most metals' empty p shells aren't projected on, so their neighbours' counts and shares take in part of that weight.", "The empty d shell of Ba is projected on for the shares, and not for the counts.", "The d shell of Ba is wide enough to take in part of the neighbours' states, so its weight at the Fermi level can be too high.", "These states are calculated without spin–orbit coupling, which would split Ba 5p, Pt 5d and Sb 5p."], "structure": {"cell": {"a": 4.64, "c": 10.106}, "sites": [["Ba", "2g", 0, 0.5, 0.2476], ["Pt", "1a", 0, 0, 0], ["Pt", "1b", 0.5, 0.5, 0], ["Pt", "2g", 0, 0.5, 0.6297], ["Ge", "1c", 0.5, 0.5, 0.5], ["Ge", "2g", 0, 0.5, 0.8871], ["Sb", "1d", 0, 0, 0.5]], "relaxed_in": "r²SCAN", "starting_structure": "a calculated one from the Alexandria database"}, "values": {"filled_shells": {"Ba 5p": {"electrons_per_atom": 6.0, "centre_eV": -13.3, "lower_mark_eV": -13.6, "upper_mark_eV": -11.6}, "Pt 5d": {"electrons_per_atom": 9.1, "centre_eV": -3.46, "lower_mark_eV": -5.1, "upper_mark_eV": -1.7}, "Ge 4s": {"electrons_per_atom": 1.6, "centre_eV": -8.69, "lower_mark_eV": -10.4, "upper_mark_eV": -2.3}, "Ge 4p": {"electrons_per_atom": 2.9, "centre_eV": -3.5, "lower_mark_eV": -6.6, "upper_mark_eV": -0.5}, "Sb 5s": {"electrons_per_atom": 1.7, "centre_eV": -9.78, "lower_mark_eV": -12.1, "upper_mark_eV": -3.3}, "Sb 5p": {"electrons_per_atom": 3.5, "centre_eV": -3.71, "lower_mark_eV": -7.4, "upper_mark_eV": -0.7}}, "states_at_the_fermi_level_per_eV_per_atom": 0.51, "mean_states_per_eV_per_atom_in_ranges_from_the_fermi_level": {"−1.5 to 0 eV": 0.5, "−0.3 to 0 eV": 0.46, "0 to 0.3 eV": 0.4, "0 to 1.5 eV": 0.4}, "shares_at_the_fermi_level_percent": {"Ge 4p": 34, "Pt 5d": 27, "Ba 5d": 18, "Sb 5p": 7, "Ge 4s": 4, "Sb 5s": 1, "the rest": 8}, "states_at_the_fermi_level_per_eV_per_atom_of_its_element": {"Ba 5d": 0.46, "Pt 5d": 0.34, "Ge 4s": 0.071, "Ge 4p": 0.58, "Sb 5s": 0.042, "Sb 5p": 0.38}}, "ground_state": {"method": "r²SCAN", "program": "our DFT code", "energy_above_hull_meV_per_atom": 52, "magnetic_order": "none"}, "notes_on_the_results": {"notes": ["Within 1.5 eV of the Fermi level the density of states, per eV and atom and averaged over about 0.1 eV, is highest (0.65) at −0.95 eV. Within 1.5 eV of the Fermi level it is lowest (0.24) at +1.40 eV."]}, "run_times": {"this_property": ["Our DFT code, r²SCAN single point with density of states, 2 runs (10 atoms, 256 k-points, 1,372-point k-mesh for the density of states): 36 to 37 s each on 16 vCPUs (AMD EPYC).", "Of these, the runs added for the analysis of the shells (methods run: r²SCAN) used 9.9 vCPU-minutes.", "Of these, the runs added for the analysis of the Fermi level (methods run: r²SCAN) used 9.6 vCPU-minutes.", "A calculation may also rest on runs that weren't added for it."]}}